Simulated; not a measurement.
{"material": "ZrO2 with Zn on 6.25% of the cation sites and Mo on 6.25% of the cation sites, stress-free", "series": ["Fluorite oxides with 2 Zn on cation sites and 2 Mo on cation sites, in a cell of 32 formula units, stress-free: the host changes", "ZrO2 with 2 X on cation sites and 2 Mo on cation sites, in a cell of 32 formula units, stress-free: the element X changes", "ZrO2 with n Zn on cation sites and n Mo on cation sites, in a cell of 32 formula units, stress-free: the number n changes"], "method": "Plane-wave PAW DFT in our DFT code, with static nuclei, in a neutral periodic cell of 32 formula units, Zr28Zn2Mo2O64. Structures were searched with the learned potential PET-MAD, which also proposed the steps, and relaxed on r²SCAN+rVV10's forces at the k-point (¼, ¼, ¼). Values in r²SCAN, PBEsol and LDA are each relaxed again in that functional, on its own lattice, and HSE06's are single points on the r²SCAN+rVV10 structures. Energies, gaps and charges are taken on four k-points that include Γ, after a search for lower electronic states, which also tries spin in the main method, and in the others if the gap is narrow. A gap is between the last filled and the first empty level there, a defect's included. The smooth cutoff is centred at 570 eV, or 510 eV in HSE06. The cell's edges are free and its angles held. The polar phase's long axis is a, its polar and spacer layers alternate along b, and its polar axis is c. Space groups are those of the pure oxides. The starting state was tested for a plateau by relaxing its atoms further, towards 0.001 eV/Å, and then its cell if they moved, and any fall of over 0.5 meV per formula unit was kept. The reversed states and any minimum on a route weren't tested so. The cations are in one fixed quasi-random arrangement. Coordinations are Hoppe's effective ones, with their weighted bond lengths. The dopants' and vacancies' sites aren't searched again in the reversed state, so it can differ in energy. Uniform reversal is a climbing elastic band on which the rows of anions along c are held in step, as is the ions' net shift along a and b. The atoms are otherwise free. A barrier is its top over the starting state. That top wasn't tested for a second unstable direction, so a lower way may lie beside it. The polarisation is half the charge that a reversal moves along c, by Berry phases. Those phases, and the images' and the reversed state's energies, are at (¼, ¼, ¼). The steepest slope is the field along c at which the band's own path would run downhill throughout. Nothing is relaxed in a field, so it only estimates the intrinsic coercive field. Real films switch by nuclei and moving walls, at lower fields. The free path holds no atoms, and its barrier depends on the cell's size. It was searched with PET-MAD, on which its way between the saddles rests. The other methods have only the saddle that is highest in the main one.", "known_errors": ["The checks against measurements give mean differences, for r²SCAN+rVV10 unless another method is named. Our marks were set beforehand. A value's is in brackets, and changes between compositions or stresses have to be within 50% of their size, with 80% going the right way.", "The polarisation by the tetragonal route, against spontaneous ones inferred from Y-doped HfO2 films: 12% off on 3 values (mark 20%). This met our marks.", "That polarisation, against √3 times the remanent one of (111) HfO2 films with Ce, Y or Zr: 2.1 times as large on 5 values (mark 20%); the changes are 46% off; 2 of 2 go the right way. This missed our marks. A remanent value counts only the part of a film that is polar and switches.", "The steepest slope of a uniform reversal's energy against its polarisation, on the route where it's least, against the coercive fields along c of (111) HfO2 films with Ce, Y or Zr: 7.7 times as large on 5 values (mark 50%). This missed our marks. Films switch by nuclei and moving walls.", "Barriers have no measured values. Other dopants weren't checked, nor the effects of vacancies or strain.", "VASP's r²SCAN+rVV10 differs by 4% on 22 barriers (of 74 meV per formula unit on average).", "In undoped crystals, on 24 barriers (of 106 meV per formula unit on average), the differences from the RPA are 5% for r²SCAN+rVV10, 7% for r²SCAN, 5% for PBEsol, 9% for LDA and 12% for HSE06.", "The free path is searched twice, the second time harder, and the lower sound one is kept. ", "Our DFT code warns that the Berry phases' mesh is coarse, but 2×2×4 k-points changed 15 polarisations by 0.3% at most.", "Another quasi-random arrangement of the dopants changed 48 uniform barriers by 11% on average, and 37 meV per formula unit at most."], "doubts": ["Some of these results are doubtful; see the notes after them."], "starting_state": {"r²SCAN+rVV10": {"a_b_c_A": [5.266, 5.037, 5.07], "volume_per_cation_site_A3": 33.62, "by_element": {"Zn": {"coordination": 5.5, "bond_A": 2.12, "bader_charge_e": 1.41}, "Zr": {"coordination": 6.6, "bond_A": 2.138, "bader_charge_e": 2.69}, "Mo": {"coordination": 6.0, "bond_A": 1.952, "bader_charge_e": 2.85}, "O": {"coordination": 3.2, "bond_A": 2.117, "bader_charge_e": -1.31}}, "mean_anion_shifts_from_fluorite_A": {"tetragonal_along_a": 0.368, "polar_along_c": 0.272, "antipolar_along_c": 0.275}}, "gap_eV": {"r²SCAN+rVV10": 2.2, "HSE06": 3.23}}, "uniform_reversal": {"by the tetragonal structure": {"motion": "The threefold oxygens go back through their fluorite sites, and the same layers end polar.", "barrier_meV_per_formula_unit": {"r²SCAN+rVV10": 16.9, "r²SCAN": 13.2, "PBEsol": 19.1, "LDA": 21.8, "HSE06": 11.6}, "HSE06_along_the_band": {"about": "The r²SCAN+rVV10 top is image 9, where the start is 0. HSE06 was run on each inner image whose r²SCAN+rVV10 energy over the start is positive and exceeds 80% of HSE06's at that top, and its highest counts as its top. Its own path wasn't relaxed.", "energy_by_image_meV_per_formula_unit": {"2": 8.3, "3": 11.6, "4": 7.8, "8": 5.8, "9": 9.1, "10": 4.8}}, "polarisation_uC_per_cm2": {"r²SCAN+rVV10": 52.2, "r²SCAN": 48.1, "PBEsol": 52.6, "LDA": 55.6}, "steepest_slope_as_a_field_there_and_back_MV_per_cm": {"r²SCAN+rVV10": [6.1, 5.6], "r²SCAN": [6.1, 5.5], "PBEsol": [6.5, 6.2], "LDA": [6.6, 7.5]}, "reversed_state's_energy_meV_per_formula_unit": {"r²SCAN+rVV10": -2.1, "r²SCAN": -2.0, "PBEsol": -1.7, "LDA": -1.7}, "r²SCAN+rVV10": {"tetragonal_minimum": "a distorted one, in which only 68% of the Hf and Zr that could have eight bonds keep them", "note": "A structure on the way lies below both polar states, so they're only metastable against it.", "anions'_mean_travel_against_the_cations_A": 0.547, "effective_charge_of_an_anion_over_that_travel_e": -2.0, "images": {"charge_switched_uC_per_cm2": [0.0, 7.5, 15.5, 23.4, 35.5, 45.7, 54.2, 59.7, 69.1, 78.8, 87.6, 96.1, 104.3], "energy_meV_per_formula_unit": [0.0, 5.4, 14.3, 17.2, 12.3, 1.5, -4.3, 0.6, 11.8, 17.2, 13.1, 3.5, -2.1], "largest_force_left_eV_per_A": 0.08}}, "top": {"r²SCAN+rVV10": {"a_b_c_A": [5.281, 5.067, 5.076], "volume_per_cation_site_A3": 33.96, "by_element": {"Zn": {"coordination": 4.3, "bond_A": 2.048, "bader_charge_e": 1.4}, "Zr": {"coordination": 6.2, "bond_A": 2.128, "bader_charge_e": 2.69}, "Mo": {"coordination": 4.8, "bond_A": 1.873, "bader_charge_e": 2.85}, "O": {"coordination": 3.0, "bond_A": 2.096, "bader_charge_e": -1.31}}, "mean_anion_shifts_from_fluorite_A": {"tetragonal_along_a": 0.354, "polar_along_c": -0.141, "antipolar_along_c": -0.144}}, "gap_eV": {"r²SCAN+rVV10": 2.4, "HSE06": 3.44}}}, "with the layers changing roles": {"motion": "The spacer layers turn polar as the polar ones turn into spacers. Halfway is the Pbcn structure, or the tetragonal one where the antipolar shift vanishes.", "barrier_meV_per_formula_unit": {"r²SCAN+rVV10": 24.3, "r²SCAN": 14.9, "PBEsol": 27.8, "LDA": 41.0, "HSE06": 14.5}, "HSE06_along_the_band": {"about": "The r²SCAN+rVV10 top is image 5, where the start is 0. HSE06 was run on each inner image whose r²SCAN+rVV10 energy over the start is positive and exceeds 80% of HSE06's at that top, and its highest counts as its top. Its own path wasn't relaxed.", "energy_by_image_meV_per_formula_unit": {"2": 12.0, "3": 10.9, "4": 11.6, "5": 14.5, "6": 12.1, "7": 7.8, "8": 4.7, "9": 2.8, "10": 1.0, "11": 2.8}}, "polarisation_uC_per_cm2": {"r²SCAN+rVV10": 46.2, "r²SCAN": 41.6, "PBEsol": 47.3, "LDA": 55.9}, "steepest_slope_as_a_field_there_and_back_MV_per_cm": {"r²SCAN": [4.1, 5.1], "PBEsol": [5.7, 6.0], "LDA": [7.1, 9.7]}, "reversed_state's_energy_meV_per_formula_unit": {"r²SCAN+rVV10": 11.5, "r²SCAN": 4.7, "PBEsol": 12.1, "LDA": 8.1}, "no_field": "In r²SCAN+rVV10 the band takes another way, or is too irregular for one.", "antipolar_shift_near_halfway_A": {"r²SCAN+rVV10": 0.04, "r²SCAN": 0.04, "PBEsol": 0.04, "LDA": 0.03}, "r²SCAN+rVV10": {"anions'_mean_travel_against_the_cations_A": 0.49, "effective_charge_of_an_anion_over_that_travel_e": -1.98, "images": {"charge_switched_uC_per_cm2": [0.0, 10.2, 22.7, 37.9, 59.0, 74.4, 78.6, 82.8, 84.9, 86.9, 87.5, 84.2, 92.3], "energy_meV_per_formula_unit": [0.0, 7.5, 18.4, 14.7, 15.2, 24.3, 23.2, 19.8, 17.2, 15.0, 13.9, 17.4, 11.5], "largest_force_left_eV_per_A": 0.07}}, "top": {"r²SCAN+rVV10": {"a_b_c_A": [5.286, 5.076, 5.078], "volume_per_cation_site_A3": 34.06, "by_element": {"Zn": {"coordination": 5.0, "bond_A": 2.09, "bader_charge_e": 1.41}, "Zr": {"coordination": 6.1, "bond_A": 2.124, "bader_charge_e": 2.69}, "Mo": {"coordination": 4.7, "bond_A": 1.86, "bader_charge_e": 2.86}, "O": {"coordination": 2.9, "bond_A": 2.091, "bader_charge_e": -1.31}}, "mean_anion_shifts_from_fluorite_A": {"tetragonal_along_a": 0.348, "polar_along_c": -0.114, "antipolar_along_c": 0.117}}, "gap_eV": {"r²SCAN+rVV10": 2.15, "HSE06": 3.21}}}, "across the cation planes": {"motion": "The threefold oxygens go on through a plane of cations, by the Pbcm structure. That moves charge the opposite way to the other two routes.", "barrier_meV_per_formula_unit": {"r²SCAN+rVV10": 107.3, "r²SCAN": 120.5, "PBEsol": 112.7, "LDA": 109.1, "HSE06": 139.0}, "polarisation_uC_per_cm2": {"r²SCAN+rVV10": 68.8, "r²SCAN": 72.0, "PBEsol": 68.8, "LDA": 67.9}, "steepest_slope_as_a_field_there_and_back_MV_per_cm": {"r²SCAN+rVV10": [12.0, 11.0], "r²SCAN": [12.9, 11.8], "PBEsol": [12.8, 11.7], "LDA": [13.0, 11.8]}, "reversed_state's_energy_meV_per_formula_unit": {"r²SCAN+rVV10": 3.8, "r²SCAN": 4.2, "PBEsol": 3.8, "LDA": 3.4}, "r²SCAN+rVV10": {"anions'_mean_travel_against_the_cations_A": 0.724, "effective_charge_of_an_anion_over_that_travel_e": -1.99, "images": {"charge_switched_uC_per_cm2": [0.0, 8.5, 18.4, 31.3, 48.8, 67.9, 89.1, 105.0, 117.5, 128.5, 137.6], "energy_meV_per_formula_unit": [0.0, 6.4, 26.9, 59.0, 92.9, 107.4, 89.9, 60.9, 32.6, 10.7, 3.8], "largest_force_left_eV_per_A": 0.07}}, "top": {"r²SCAN+rVV10": {"a_b_c_A": [5.264, 4.978, 5.004], "volume_per_cation_site_A3": 32.79, "by_element": {"Zn": {"coordination": 5.2, "bond_A": 2.101, "bader_charge_e": 1.4}, "Zr": {"coordination": 6.2, "bond_A": 2.131, "bader_charge_e": 2.67}, "Mo": {"coordination": 5.6, "bond_A": 1.916, "bader_charge_e": 2.84}, "O": {"coordination": 3.0, "bond_A": 2.094, "bader_charge_e": -1.3}}, "mean_anion_shifts_from_fluorite_A": {"tetragonal_along_a": 0.369, "polar_along_c": 0.621, "antipolar_along_c": 0.618}}, "gap_eV": {"r²SCAN+rVV10": 2.18, "HSE06": 3.22}}}}, "easiest_uniform_route": {"r²SCAN+rVV10": "by the tetragonal structure", "r²SCAN": "by the tetragonal structure or with the layers changing roles (within 2 meV)", "PBEsol": "by the tetragonal structure", "LDA": "by the tetragonal structure", "HSE06": "by the tetragonal structure"}, "lowest_free_path_found": {"search": "PET-MAD relaxed 14 paths, towards 3 reversed states. The one that was kept, by its r²SCAN+rVV10 top, began as the route by the tetragonal structure, taken as a moving front. It has 2 high summits in PET-MAD, of which r²SCAN+rVV10 refined 1.", "barrier_meV_per_formula_unit": {"r²SCAN+rVV10": 10.6, "r²SCAN": 3.1, "PBEsol": 11.8, "LDA": 14.1}, "note": "Its rows of oxygen are in step at its top, as at a saddle of uniform reversal, though a single atom can lead the motion there. That top is lower than the bands above found.", "PET-MAD": {"deepest_well_on_the_way_under_both_polar_states_meV_per_formula_unit": 5}, "r²SCAN+rVV10": {"barrier_eV_per_cell": 0.34, "rows_of_oxygen_at_the_top": {"under a fifth of the way": 0, "on their way": 5, "over four fifths of the way": 3}}, "top": {"r²SCAN+rVV10": {"a_b_c_A": [5.309, 5.066, 5.081], "volume_per_cation_site_A3": 34.17, "by_element": {"Zn": {"coordination": 4.3, "bond_A": 2.043, "bader_charge_e": 1.4}, "Zr": {"coordination": 6.2, "bond_A": 2.125, "bader_charge_e": 2.69}, "Mo": {"coordination": 5.1, "bond_A": 1.877, "bader_charge_e": 2.87}, "O": {"coordination": 3.0, "bond_A": 2.093, "bader_charge_e": -1.31}}, "mean_anion_shifts_from_fluorite_A": {"tetragonal_along_a": 0.372, "polar_along_c": -0.141, "antipolar_along_c": -0.172}}, "gap_eV": {"r²SCAN+rVV10": 2.52, "HSE06": 3.55}}}, "changes": {"from": "ZrO2, stress-free", "the barrier to uniform reversal by the tetragonal structure, in meV per formula unit": {"r²SCAN+rVV10": -25.3, "r²SCAN": -27.6, "PBEsol": -22.4, "LDA": -17.2, "HSE06": -29.5, "methods_agree_on_the_sign": "yes"}, "the barrier to uniform reversal with the layers changing roles, in meV per formula unit": "Not compared, as the two cases' bands pass by different structures halfway.", "the barrier to uniform reversal across the cation planes, in meV per formula unit": {"r²SCAN+rVV10": -21.8, "r²SCAN": -21.9, "PBEsol": -22.1, "LDA": -21.6, "HSE06": -24.8, "methods_agree_on_the_sign": "yes"}, "the barrier on the lowest free path found, in meV per formula unit": {"r²SCAN+rVV10": -31.6, "r²SCAN": -37.7, "PBEsol": -29.8, "LDA": -24.2, "methods_agree_on_the_sign": "yes"}, "the polarisation that reverses by the tetragonal structure, in μC/cm²": {"r²SCAN+rVV10": -1.5, "r²SCAN": -3.6, "PBEsol": -1.9, "LDA": -0.8, "methods_agree_on_the_sign": "yes"}, "the polarisation that reverses across the cation planes, in μC/cm²": {"r²SCAN+rVV10": 2.3, "r²SCAN": 4.2, "PBEsol": 2.6, "LDA": 1.8, "methods_agree_on_the_sign": "yes"}}, "r²SCAN+rVV10_structure_at_the_top_by_the_tetragonal_structure": {"cell_A": [[10.562, 0.0, 0.0], [0.0, 10.135, 0.0], [0.0, 0.0, 10.153]], "fractional_positions": {"Zn": "0.9960 0.9970 0.0258; 0.5061 0.4959 0.5223", "Zr": "0.9885 0.0147 0.5256; 0.0006 0.2366 0.2595; 0.0107 0.2373 0.7848; 0.9855 0.4957 0.0217; 0.9973 0.5083 0.5232; 0.0005 0.7584 0.2679; 0.0067 0.7495 0.7847; 0.2658 0.0111 0.2738; 0.2526 0.0029 0.7782; 0.2441 0.2406 0.0244; 0.2434 0.2484 0.5391; 0.2533 0.4999 0.7793; 0.2414 0.7423 0.0289; 0.2275 0.7587 0.5210; 0.4978 0.0037 0.0294; 0.4872 0.0084 0.5279; 0.5072 0.2536 0.2845; 0.5075 0.2597 0.7730; 0.4900 0.5030 0.0302; 0.5169 0.7411 0.2872; 0.7587 0.0018 0.2785; 0.7602 0.0100 0.7839; 0.7332 0.2415 0.0289; 0.7386 0.2445 0.5289; 0.7667 0.5032 0.2799; 0.7614 0.4984 0.7652; 0.7419 0.7468 0.0299; 0.7506 0.7485 0.5271", "Mo": "0.2663 0.5121 0.2851; 0.5125 0.7413 0.7686", "O": "0.1521 0.1203 0.1582; 0.1039 0.1356 0.4046; 0.1410 0.1153 0.6530; 0.1079 0.1075 0.9044; 0.0779 0.3441 0.1055; 0.1832 0.3848 0.3703; 0.0876 0.3573 0.6180; 0.1653 0.3488 0.8676; 0.1613 0.5961 0.1597; 0.1042 0.6267 0.3952; 0.1539 0.6148 0.6459; 0.1008 0.6111 0.9047; 0.0824 0.8391 0.1069; 0.1592 0.8702 0.3652; 0.0741 0.8572 0.6183; 0.1809 0.8392 0.8579; 0.3993 0.1388 0.1527; 0.3560 0.1420 0.4048; 0.3904 0.1389 0.6554; 0.3539 0.1103 0.9086; 0.3246 0.4000 0.1476; 0.4207 0.4090 0.3742; 0.3448 0.3873 0.6443; 0.4036 0.3684 0.9049; 0.3985 0.6373 0.1547; 0.3433 0.6393 0.3915; 0.4083 0.6531 0.6603; 0.3497 0.6167 0.9070; 0.3314 0.9006 0.1092; 0.4159 0.8927 0.3706; 0.3221 0.9072 0.6087; 0.4275 0.8680 0.8583; 0.6413 0.1065 0.1501; 0.6019 0.1188 0.4043; 0.6384 0.1180 0.6527; 0.5999 0.1266 0.9012; 0.5750 0.3513 0.1237; 0.6758 0.3496 0.3653; 0.5980 0.3721 0.6345; 0.6582 0.3769 0.8847; 0.6478 0.6069 0.1461; 0.6126 0.6141 0.4087; 0.6581 0.6433 0.6698; 0.5874 0.6338 0.8970; 0.5822 0.8532 0.1336; 0.6594 0.8645 0.3901; 0.5729 0.8611 0.6435; 0.6649 0.8732 0.8917; 0.8894 0.1187 0.1477; 0.8532 0.1361 0.3996; 0.8921 0.1445 0.6480; 0.8489 0.1536 0.8920; 0.8319 0.3833 0.1227; 0.9331 0.3984 0.3611; 0.8348 0.4036 0.6049; 0.9181 0.3997 0.8578; 0.9016 0.6211 0.1520; 0.8584 0.6385 0.3999; 0.9033 0.6392 0.6489; 0.8471 0.6351 0.8992; 0.8346 0.8653 0.1507; 0.9124 0.8945 0.3819; 0.8246 0.9055 0.6226; 0.9165 0.8990 0.8718"}}, "notes_on_the_results": {"doubts": ["The free path reaches the same state as the route by the tetragonal structure over a lower top whose rows are also in step, so that band's barrier may be only an upper bound. The rest of the free path needn't be uniform, though.", "The structure found as the free path's top lies no higher than an end of its path in HSE06 (-2.5 meV per formula unit), so it's no top there, and isn't given as a barrier.", "The free path's top lies at -0.09 eV a cell in PET-MAD and 0.35 in r²SCAN+rVV10, where an atom has moved 0.11 Å from the path. So the search is a poor guide here, and it wasn't tested that this saddle still joins the two states."]}, "run_times": ["tighter r²SCAN+rVV10 relaxations of the phases in our DFT code, 11 runs (96 atoms): 48 to 82 s each on 8 vCPUs (AMD EPYC 9755, Intel Xeon Platinum 8488C).", "one route's r²SCAN+rVV10 relaxations and elastic bands in our DFT code, with starts and steps from PET-MAD, 4 runs (96 atoms): 712 to 1,543 s each on 8 vCPUs (AMD EPYC 9755).", "a search for paths with PET-MAD, and its r²SCAN+rVV10 saddles in our DFT code, 2 runs (96 atoms): 1,015 to 1,184 s each on 16 vCPUs (Intel Xeon 6975P-C, Intel Xeon Platinum 8488C).", "r²SCAN+rVV10 single points in our DFT code, with a search for lower electronic states and Bader charges (96 atoms): 1,727 s on 8 vCPUs (AMD EPYC 9755).", "the phases, bands and saddle relaxed again in r²SCAN, in our DFT code, with steps from PET-MAD (96 atoms): 2,883 s on 8 vCPUs (AMD EPYC 9755).", "tighter r²SCAN relaxations of the phases in our DFT code (96 atoms): 222 s on 8 vCPUs (AMD EPYC 9755).", "r²SCAN single points in our DFT code, with a search for lower electronic states (96 atoms): 597 s on 8 vCPUs (AMD EPYC 9755).", "the phases, bands and saddle relaxed again in PBEsol, in our DFT code, with steps from PET-MAD (96 atoms): 1,310 s on 8 vCPUs (AMD EPYC 9755).", "tighter PBEsol relaxations of the phases in our DFT code (96 atoms): 128 s on 8 vCPUs (AMD EPYC 9755).", "PBEsol single points in our DFT code, with a search for lower electronic states (96 atoms): 199 s on 8 vCPUs (AMD EPYC 9755).", "the phases, bands and saddle relaxed again in LDA, in our DFT code, with steps from PET-MAD (96 atoms): 1,547 s on 8 vCPUs (AMD EPYC 9755).", "tighter LDA relaxations of the phases in our DFT code (96 atoms): 131 s on 8 vCPUs (AMD EPYC 9755).", "LDA single points in our DFT code, with a search for lower electronic states (96 atoms): 125 s on 8 vCPUs (AMD EPYC 9755).", "HSE06 single points in our DFT code, with a search for lower electronic states, 3 runs (96 atoms): 48 to 76 s each on one H100.", "r²SCAN+rVV10 single points in our DFT code, with a search for lower electronic states and Berry phases (96 atoms): 1,992 s on 8 vCPUs (AMD EPYC 9755).", "r²SCAN single points in our DFT code, with a search for lower electronic states and Berry phases (96 atoms): 1,597 s on 8 vCPUs (AMD EPYC 9755).", "PBEsol single points in our DFT code, with a search for lower electronic states and Berry phases (96 atoms): 477 s on 8 vCPUs (AMD EPYC 9755).", "LDA single points in our DFT code, with a search for lower electronic states and Berry phases (96 atoms): 400 s on 8 vCPUs (AMD EPYC 9755).", "r²SCAN+rVV10 single points in our DFT code, with a search for lower electronic states, 2 runs (96 atoms): 152 to 240 s each on 8 vCPUs (AMD EPYC 9755)."]}